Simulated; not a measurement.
{"material": "amorphous Si₅₀Zn₂₆Al₂₄ oxide", "family": "silicate glasses and oxynitrides", "design": {"base": "Si", "second": "Al", "second_percent": 24, "third": "Zn", "third_percent": 26, "fourth": null, "fourth_percent": 0, "nitrogen": 0}, "nominal_atomic_percent": {"Al": 9.16, "O": 61.83, "Si": 19.08, "Zn": 9.92}, "method": "One cell of this glass, which learned potentials quenched from the melt and DFT then relaxed. One cell's values scatter about the glass's. Springs kept the hot anions from pairing. So fast a quench leaves more disorder than a real glass has, and the composition may really crystallise or unmix. VASP then calculated the cells in r²SCAN+rVV10 at one k-point, without spin. A cell counts as relaxed if no force is over 0.15 eV/Å. A learned potential proposes how the ions follow a strain or a field, and directions in which it slides are pinned. That can leave one cell's modulus a fifth too high. The moduli are Voigt's averages, an upper bound. Neighbours are counted within 1.32 times the cation's usual distance to its three nearest anions, and their means are over the cations. The mean bond length averages each kind of bond's median. The formation energy is from the elements' crystals and molecules, whose runs had their own cutoff and k-meshes, with no correction. The electrons' responses are plain r²SCAN's. The spectrum is of independent electrons on a finer mesh, with the empty bands raised by HSE06's shift. Tauc's line is fitted where α is 30,000 to 200,000 per cm, and no gap is given where it ends well below the cells' lowest transitions. The index is at 633 nm, from ε∞ in a finite field, with that spectrum's dispersion.", "check_against_measurements": {"summary": "Against measurements on dense films and bulk glasses of oxides and oxynitrides, this method's mean error, and its root-mean-square error in a change, were: density 1% low and 5% (45 cases); Young's modulus 18% low and 21% (29 cases); index 1% high and 3% (34 cases); dielectric constant κ 3% low and 37% (76 cases); Tauc gap 13% low and 23% (31 cases, and 1 with no value). Over amorphous materials of all sorts, they were 1% high and 2% for 50 bond lengths, and 1% high and 13% for 53 coordination numbers. No formation energy or thermal conductivity was compared.", "properties": {"density": {"bar": "met", "least_change_taken_as_resolved": "12%"}, "Young's modulus": {"bar": "missed, with an error in a change of 21% (23% among films), against a bar of 11% and 64% for predicting no change", "least_change_taken_as_resolved": "26%"}, "refractive index": {"bar": "missed, with an error in a change of 4.1% among films, against a bar of 3.5% and 19% for predicting no change", "least_change_taken_as_resolved": "7%"}, "dielectric constant κ": {"bar": "missed, with an error in a change of 37% (45% among films), against a bar of 15% and 90% for predicting no change", "least_change_taken_as_resolved": "45%"}, "Tauc gap": {"bar": "missed, with an error in a change of 23%, against a bar of 9% and 39% for predicting no change", "least_change_taken_as_resolved": "26%"}, "mean bond length": {"bar": "missed, with an error in a change of 2.7% among films, against a bar of 2% and 22% for predicting no change", "least_change_taken_as_resolved": "4%"}, "mean coordination number": {"bar": "missed, with an error in a change of 13% (15% among films), against a bar of 10% and 69% for predicting no change", "least_change_taken_as_resolved": "17%"}}}, "atoms_in_the_cell": {"Al": 10, "O": 63, "Si": 19, "Zn": 10}, "density_g_per_cm3": 3.21, "youngs_modulus_gpa": 87.746, "mean_coordination": 4.026, "mean_bond_length_angstrom": 1.753, "formation_energy_ev_per_atom": -2.738, "static_dielectric_constant": 7.116, "refractive_index": 1.632, "tauc_gap_ev": 4.581, "bulk_modulus_gpa": 65.985, "shear_modulus_gpa": 34.319, "electronic_dielectric_constant": 2.623, "hse06_gap_between_levels_at_gamma_ev": 4.841, "failures": [], "structure_from_the_learned_potential": {"cubic_cell_side_angstrom": 10.851, "positions_angstrom": {"Al": [[2.908, 6.107, 2.135], [0.999, 9.507, 7.195], [9.219, 6.453, 2.3], [3.44, 7.37, 7.36], [2.639, 4.213, 10.64], [4.426, 4.37, 4.229], [8.439, 1.811, 7.021], [1.776, 8.254, 4.068], [3.189, 10.195, 8.836], [4.735, 0.559, 0.3]], "O": [[4.111, 6.33, 8.592], [4.401, 0.906, 1.973], [2.008, 6.429, 7.004], [0.858, 2.434, 9.307], [7.78, 0.304, 9.653], [4.068, 0.544, 7.73], [6.662, 7.919, 10.026], [9.359, 5.541, 0.79], [1.439, 0.133, 8.114], [5.27, 1.543, 5.557], [5.774, 10.016, 0.665], [7.76, 8.793, 7.841], [0.97, 6.411, 4.519], [3.319, 4.47, 5.558], [3.419, 7.938, 4.471], [10.203, 6.364, 6.679], [1.817, 1.345, 2.495], [3.602, 10.333, 5.474], [7.655, 7.071, 2.792], [2.032, 7.712, 2.3], [2.618, 1.927, 5.949], [9.89, 4.396, 8.377], [4.993, 7.555, 1.201], [3.832, 2.958, 3.408], [9.027, 8.958, 10.259], [7.507, 0.237, 3.362], [9.813, 5.15, 3.421], [7.818, 3.001, 5.828], [3.144, 5.731, 0.444], [1.509, 5.028, 2.429], [8.061, 0.178, 6.438], [8.734, 8.718, 5.369], [4.308, 5.669, 3.07], [3.327, 0.482, 10.166], [2.46, 8.79, 7.982], [7.965, 2.783, 10.74], [3.106, 2.916, 0.833], [3.641, 3.837, 9.169], [5.943, 4.972, 9.887], [10.319, 7.792, 2.071], [10.391, 0.34, 9.937], [5.494, 4.26, 7.363], [0.856, 9.938, 1.342], [8.735, 2.466, 2.672], [1.338, 3.842, 7.194], [10.151, 9.648, 7.44], [1.493, 9.924, 3.833], [10.273, 0.455, 3.211], [7.293, 2.357, 8.204], [5.657, 1.799, 10.259], [1.049, 7.673, 10.703], [6.91, 4.446, 2.099], [4.133, 8.846, 9.877], [8.917, 6.717, 8.97], [0.908, 3.723, 4.689], [8.781, 0.148, 1.159], [5.752, 9.36, 4.33], [7.796, 5.347, 6.936], [0.935, 8.417, 5.784], [1.156, 4.833, 9.774], [10.073, 1.636, 7.545], [4.78, 8.184, 6.59], [6.13, 4.515, 4.87]], "Si": [[0.211, 1.071, 8.674], [8.833, 0.849, 2.612], [2.1, 3.479, 5.807], [4.409, 8.93, 5.218], [0.777, 6.812, 6.108], [4.868, 4.895, 8.738], [3.236, 2.094, 2.229], [9.155, 5.687, 7.71], [9.032, 10.561, 10.498], [0.796, 8.311, 1.339], [0.553, 4.97, 3.708], [6.768, 4.204, 6.357], [0.912, 0.02, 2.717], [0.575, 3.863, 8.583], [8.714, 9.522, 6.727], [5.42, 8.522, 0.022], [7.225, 1.83, 9.701], [8.056, 8.11, 9.261], [3.908, 0.939, 6.123]], "Zn": [[7.477, 8.303, 4.14], [8.85, 3.793, 1.251], [3.947, 1.997, 9.002], [10.687, 6.157, 10.494], [6.685, 0.435, 5.109], [5.788, 10.403, 2.629], [5.995, 6.221, 2.208], [6.299, 3.87, 0.438], [7.626, 3.664, 3.761], [2.991, 7.257, 10.174]]}}, "structure_relaxed_by_dft": {"cubic_cell_side_angstrom": 10.844, "positions_angstrom": {"Al": [[2.914, 6.121, 2.126], [0.996, 9.486, 7.216], [9.219, 6.452, 2.296], [3.44, 7.36, 7.343], [2.64, 4.226, 10.643], [4.42, 4.38, 4.231], [8.449, 1.803, 7.008], [1.767, 8.244, 4.065], [3.192, 10.189, 8.834], [4.736, 0.572, 0.294]], "O": [[4.112, 6.332, 8.578], [4.404, 0.917, 1.972], [1.998, 6.424, 7.009], [0.862, 2.431, 9.315], [7.778, 0.3, 9.63], [4.071, 0.543, 7.724], [6.653, 7.9, 10.031], [9.354, 5.539, 0.788], [1.447, 0.126, 8.112], [5.281, 1.551, 5.563], [5.781, 10.024, 0.658], [7.742, 8.776, 7.838], [0.967, 6.424, 4.514], [3.315, 4.486, 5.56], [3.412, 7.933, 4.462], [10.189, 6.357, 6.674], [1.819, 1.354, 2.501], [3.61, 10.334, 5.457], [7.652, 7.069, 2.774], [2.028, 7.715, 2.29], [2.623, 1.934, 5.946], [9.884, 4.381, 8.368], [4.99, 7.579, 1.229], [3.834, 2.96, 3.421], [9.018, 8.942, 10.255], [7.497, 0.233, 3.363], [9.818, 5.16, 3.413], [7.82, 2.985, 5.811], [3.144, 5.75, 0.436], [1.526, 5.032, 2.43], [8.068, 0.167, 6.439], [8.741, 8.703, 5.37], [4.303, 5.673, 3.07], [3.324, 0.488, 10.159], [2.466, 8.774, 7.988], [7.981, 2.772, 10.727], [3.111, 2.929, 0.84], [3.632, 3.843, 9.174], [5.945, 4.966, 9.879], [10.313, 7.794, 2.066], [10.388, 0.333, 9.936], [5.48, 4.237, 7.363], [0.856, 9.947, 1.335], [8.715, 2.457, 2.666], [1.35, 3.836, 7.205], [10.144, 9.617, 7.468], [1.491, 9.914, 3.826], [10.266, 0.457, 3.208], [7.3, 2.364, 8.184], [5.66, 1.808, 10.246], [1.04, 7.69, 10.678], [6.877, 4.419, 2.098], [4.136, 8.852, 9.871], [8.91, 6.702, 8.969], [0.905, 3.736, 4.699], [8.767, 0.132, 1.158], [5.756, 9.355, 4.319], [7.783, 5.325, 6.935], [0.942, 8.423, 5.79], [1.146, 4.832, 9.787], [10.08, 1.627, 7.539], [4.782, 8.176, 6.576], [6.113, 4.5, 4.874]], "Si": [[0.221, 1.066, 8.675], [8.822, 0.839, 2.609], [2.102, 3.484, 5.812], [4.408, 8.925, 5.202], [0.769, 6.816, 6.107], [4.863, 4.893, 8.731], [3.239, 2.103, 2.234], [9.144, 5.671, 7.706], [9.023, 10.547, 10.488], [0.795, 8.319, 1.33], [0.56, 4.976, 3.703], [6.757, 4.177, 6.359], [0.913, 0.028, 2.715], [0.578, 3.86, 8.588], [8.712, 9.503, 6.735], [5.418, 8.524, 0.03], [7.23, 1.832, 9.682], [8.045, 8.092, 9.26], [3.912, 0.943, 6.117]], "Zn": [[7.493, 8.302, 4.123], [8.834, 3.797, 1.257], [3.932, 2.004, 8.986], [10.668, 6.173, 10.479], [6.677, 0.41, 5.116], [5.772, 10.393, 2.618], [5.992, 6.215, 2.195], [6.28, 3.842, 0.43], [7.565, 3.605, 3.753], [2.968, 7.269, 10.144]]}}, "run_times": ["melt and quench on the learned potential PET-MAD-S 1.6 (with VASP's single points, to correct its pressure), 6 runs (97 to 102 atoms): 6,044 to 9,189 s each on 4 vCPUs (AMD EPYC).", "r²SCAN+rVV10 relaxation in VASP, 6 runs (97 to 102 atoms): 634 to 2,244 s each on 16 vCPUs (AMD EPYC, Intel Xeon).", "r²SCAN response to a field in VASP, 4 runs (97 to 102 atoms): 559 to 1,742 s each on 16 vCPUs (AMD EPYC, Intel Xeon).", "r²SCAN+rVV10 force constants in VASP, 4 runs (97 to 102 atoms): 885 to 1,335 s each on 16 vCPUs (AMD EPYC, Intel Xeon).", "r²SCAN+rVV10 elastic constants in VASP, 6 runs (97 to 102 atoms): 1,580 to 2,166 s each on 16 vCPUs (AMD EPYC, Intel Xeon).", "HSE06 levels in VASP, 4 runs (97 to 102 atoms): 112 to 243 s each on 16 vCPUs (AMD EPYC, Intel Xeon).", "r²SCAN optical spectrum in VASP, 4 runs (97 to 102 atoms): 520 to 1,385 s each on 16 vCPUs (AMD EPYC)."]}